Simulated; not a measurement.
{"formula": "SnB12H12", "space_group": "C2/c", "property": "spin–orbit splittings at the band edges", "method": {"name": "r²SCAN with spin–orbit coupling", "program": "dft", "known_error": "In our tests on 11 semiconductors with no atom heavier than tellurium, r²SCAN's split-off energies were typically 5% under the measured ones (in Carrier and Wei, arXiv:cond-mat/0403409), while its gaps are usually too narrow, and its spin splittings have had only one test against measurement (Sakano et al., arXiv:1205.3005)."}, "notes": ["The bands, and so the gap, were made self-consistent with spin–orbit coupling, with no atom moved.", "The crystal has an inversion, which with time reversal keeps every level twofold, so no band's spins are split.", "Coordinates of k are in the reciprocal axes of the conventional cell.", "The remaining notes are on the crystal's structure and ground state.", "The gap in r²SCAN is typically 20 to 30% too narrow, by our tests."], "values": {"r²SCAN_gap_without_the_coupling_eV": 3.72, "r²SCAN_gap_with_the_coupling_eV": 3.64, "valence_top_at": "near k = (0, 0.33, 0)", "conduction_bottom_at": "Γ", "valence_spin_splitting_meV": 0, "valence_spin_splitting_coefficient_α_eV_Å": 0, "conduction_spin_splitting_meV": 0, "conduction_spin_splitting_coefficient_α_eV_Å": 0}, "structure": {"cell": {"a": 7.11, "b": 12.98, "c": 10.674, "beta": 90.51}, "sites": [["Sn", "4e", 0, 0.1791, 0.25], ["B", "8f", 0.0361, 0.1671, 0.9068], ["B", "8f", 0.0806, 0.0564, 0.8136], ["B", "8f", 0.0806, 0.2786, 0.8141], ["B", "8f", 0.1517, 0.2349, 0.6637], ["B", "8f", 0.1544, 0.0982, 0.6622], ["B", "8f", 0.2237, 0.1672, 0.7994], ["H", "8f", 0.0646, 0.1669, 0.0178], ["H", "8f", 0.1151, 0.3344, 0.1622], ["H", "8f", 0.1391, 0.3572, 0.8581], ["H", "8f", 0.1428, 0.0203, 0.3612], ["H", "8f", 0.2363, 0.4491, 0.3986], ["H", "8f", 0.2418, 0.2157, 0.3997]], "relaxed_in": "r²SCAN", "starting_structure": "a guess, made by putting other elements into another crystal's structure, and relaxing or resizing it with learned potentials"}, "ground_state": {"method": "r²SCAN", "program": "dft", "energy_above_hull_meV_per_atom": 0, "magnetic_order": "none"}, "notes_on_the_results": {"notes": ["Without the coupling, neither edge is a threefold level that lies clear of the other bands, so no split-off energy is given."]}, "run_times": {"this_property": ["r²SCAN+SOC single point with band energies (50 atoms, 24 k-points, with a search for the band edges over many further k-points): 23 s on 16 vCPUs (Intel Xeon)."]}}